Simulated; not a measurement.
{"material": "amorphous SiO₂/largely crystalline HfO₂ with an oxide layer of 50% Ga and 50% Y", "family": "dipole layers between amorphous silica and largely crystalline hafnia", "design": {"dopant": "Ga", "codopant": "Y", "share": 50}, "added_cations_1e14_per_cm2": {"Ga": 3.63, "Y": 3.63}, "method": "Learned potentials made this structure. NEP89 quenched the two films, and PET-MAD relaxed them, and then, with every mass set to 25 u, melted the middle of the stack at 5000 K, held it at 3200 K for 4.5 ps, cooled it to 1400 K in 9 ps and then to 100 K, and relaxed it. r²SCAN at 500 eV (PAW, Γ point, dipole correction) then relaxed it for up to 12 steps, towards 0.12 eV/Å. Atoms tagged 0 stayed where the potentials put them, and those tagged 2 moved as one body. The undoped stacks' and crystalline oxides' values were calculated beforehand in the DFT code, with the same PAW files. A threshold shift is the vacuum step of a blank, which is the same stack with a layer of HfO₂, less this stack's.", "check_against_measurements": "This method missed its check: for six elements, differences between mean shifts were 0.32 V off, where 0.25 was allowed and predicting no change gives 0.44. That supports a large change's direction, and not its size. The other quantities are unchecked. No measured shift was compared for Ga. Measured with Y alone, in other stacks: −0.14 V for 0.1 nm of its oxide, and −0.22 V for 0.7 nm (Zheng et al., IEEE Transactions on Electron Devices, 2022).", "limits": "There is no silicon channel, gate metal or fixed charge, and the layer was put at the interface by hand. The potentials have no explicit long-range electrostatics. PET-MAD's energies favour large dipoles more than r²SCAN's do, so it probably exaggerates differences between layers. The slab's free faces can set its gap. The melt's height is fixed by an assumed volume for each oxide, which the added thickness mostly repeats.", "note": "This is one small glass. Its step scatters from glass to glass by 0.6 to 1.2 V, depending on the layer, so only the mean of many is a prediction. A state's shares are as the DFT code divides it among the atoms, and another division would give other shares.", "zero_of_the_shifts": "The blank only adds HfO₂ to HfO₂, which should shift nothing, yet its vacuum step lies 0.26 ± 0.05 V from that of the stack with no layer, for an unknown cause. So the zero of these shifts is unsure by about that much, and those from the blank were mostly more negative than the measured ones. This layer's mean shift is negative from the blank and positive from the stack with no layer, so the calculation doesn't show which way it moves a threshold.", "threshold_shift_of_all_cells_V": {"mean": -0.249, "standard_error": 0.071, "cells": 126, "mean_from_the_stack_with_no_layer": 0.009}, "r2SCAN": {"vacuum_step_hafnia_less_silica_eV": -1.17, "slab_gap_eV": 4.285, "highest_filled_state_shares": {"O": 0.95, "Si": 0.0, "Hf": 0.04, "Ga": 0.0, "Y": 0.0}, "lowest_empty_state_shares": {"O": 0.53, "Si": 0.03, "Hf": 0.29, "Ga": 0.13, "Y": 0.03}, "threshold_shift_V": 0.172, "largest_force_left_eV_per_angstrom": 0.107, "dopants": {"Ga": {"effective_coordination_number": 4.13, "oxygen_bond_angstrom": 1.867, "share_of_its_oxygens_on_Si": 0.21, "share_of_its_oxygens_on_Hf": 0.71}, "Y": {"effective_coordination_number": 5.15, "oxygen_bond_angstrom": 2.268, "share_of_its_oxygens_on_Si": 0.38, "share_of_its_oxygens_on_Hf": 0.67}}, "Si_O_Si_bridges": 42, "oxygens_on_one_Si": 12, "O_O_bonds": 0}, "structure_from_the_learned_potentials": {"cell_angstrom": [10.5, 10.5, 29.0], "elements": "O O Si Si Si Si O Si O O O Si O O O O O O O O Si Si Si Si O O O O O O O Si O O O O O O Si O Si O O O Si Si Si Si O O Si Si Si O O O Si O O O O O O Si Si Si O O O O O O Hf O O O Hf O Hf O O Hf Hf O Hf O O O O Hf O Hf Hf O O O O O O O O O O O O O O O O Hf O O Hf Hf O Hf O O O O Hf Hf Hf O Hf Hf Hf Hf O O O O O O Hf O O O O Hf Hf O O Hf O Ga Y Ga O O Ga O O O O O O O Ga O Y Y Y O", "tags": "01000011111001110101001001000010001001101101101111101111101100010011000011211122222122212221112211222121211111121222211212121221121122211211212111111111111111111111", "positions_angstrom": [[1.488, 1.186, 6.994], [3.976, 1.5, 10.226], [5.208, 3.607, 6.338], [2.001, 6.512, 8.559], [0.108, 1.765, 7.688], [2.524, 10.424, 6.768], [10.256, 2.655, 11.315], [9.318, 3.038, 14.78], [3.191, 3.206, 12.379], [4.976, 8.951, 12.895], [8.163, 2.483, 13.833], [10.142, 4.735, 7.988], [2.964, 9.984, 8.287], [9.403, 8.619, 10.564], [4.464, 9.53, 10.273], [4.773, 10.015, 15.48], [0.076, 7.246, 5.194], [9.394, 9.353, 13.149], [6.92, 10.474, 6.207], [7.157, 10.204, 14.487], [5.449, 0.636, 6.54], [6.545, 5.991, 6.48], [3.736, 6.307, 10.786], [3.738, 6.014, 6.203], [5.057, 3.62, 7.954], [5.85, 2.65, 12.018], [7.717, 6.801, 5.724], [5.443, 2.107, 5.861], [2.614, 6.814, 5.37], [1.752, 9.341, 5.836], [2.539, 7.084, 9.944], [5.653, 4.68, 9.018], [9.348, 0.839, 7.179], [1.266, 7.563, 7.563], [0.416, 2.855, 14.326], [9.539, 5.99, 7.168], [3.376, 6.123, 7.788], [5.047, 7.194, 11.04], [9.691, 4.149, 10.92], [9.103, 8.836, 6.309], [5.378, 8.746, 11.34], [0.383, 1.459, 9.23], [10.342, 3.314, 7.208], [8.676, 0.602, 10.392], [6.75, 4.05, 11.708], [9.23, 7.217, 6.124], [4.248, 2.134, 11.743], [8.426, 9.163, 14.418], [4.346, 5.056, 9.966], [9.315, 4.313, 9.336], [10.194, 1.177, 10.661], [4.172, 0.146, 9.166], [1.174, 6.186, 12.29], [6.665, 4.098, 10.088], [0.243, 5.346, 11.243], [0.812, 7.789, 12.207], [10.31, 9.023, 11.867], [7.96, 9.428, 8.404], [0.493, 10.487, 11.479], [6.898, 9.153, 10.92], [6.523, 4.466, 5.912], [3.907, 4.44, 5.775], [3.986, 0.092, 6.021], [8.183, 9.575, 10.024], [1.427, 7.761, 5.946], [8.323, 10.082, 6.977], [6.183, 5.099, 12.757], [2.818, 5.973, 12.091], [5.176, 6.732, 6.013], [1.083, 5.178, 8.599], [6.45, 5.825, 8.13], [5.37, 0.556, 8.16], [8.953, 8.481, 17.652], [0.831, 5.555, 18.058], [7.555, 4.117, 21.983], [1.092, 3.202, 17.077], [7.518, 6.204, 19.479], [8.374, 4.244, 11.848], [7.555, 7.898, 23.362], [0.56, 6.652, 21.781], [4.055, 4.123, 21.993], [5.806, 5.234, 22.266], [4.053, 7.901, 23.368], [9.385, 5.626, 20.066], [5.805, 10.49, 22.275], [0.555, 4.122, 21.992], [9.305, 1.352, 23.755], [9.672, 2.779, 19.134], [2.304, 1.357, 23.762], [4.055, 2.653, 23.386], [5.805, 1.354, 23.752], [2.375, 4.119, 18.254], [0.858, 1.477, 16.034], [2.178, 2.691, 19.701], [2.305, 9.05, 23.799], [2.305, 3.802, 23.806], [5.615, 2.613, 19.468], [5.296, 7.04, 15.364], [9.301, 3.798, 23.804], [0.558, 9.376, 21.982], [4.047, 1.404, 21.799], [5.958, 3.917, 15.569], [2.304, 6.607, 23.746], [8.414, 6.606, 17.544], [7.554, 1.4, 21.797], [6.223, 1.689, 16.802], [1.449, 10.295, 15.016], [4.04, 10.472, 18.162], [0.981, 0.449, 17.822], [5.625, 3.545, 17.505], [0.31, 8.343, 18.461], [4.043, 6.652, 21.782], [0.726, 6.704, 19.651], [0.557, 7.9, 23.367], [5.807, 9.045, 23.794], [2.305, 10.495, 22.28], [7.555, 9.372, 21.976], [2.531, 7.881, 19.708], [9.405, 2.06, 16.122], [4.053, 9.377, 21.983], [2.274, 9.287, 18.281], [0.555, 2.652, 23.387], [3.928, 1.525, 19.561], [9.306, 6.602, 23.734], [0.484, 1.372, 19.648], [9.305, 5.233, 22.266], [2.305, 5.24, 22.271], [4.158, 6.579, 19.676], [5.71, 7.691, 19.186], [5.808, 3.799, 23.805], [9.254, 9.127, 15.798], [2.273, 0.115, 20.104], [5.803, 6.605, 23.733], [0.557, 1.404, 21.8], [7.555, 2.65, 23.383], [2.366, 5.373, 20.092], [9.301, 0.343, 20.135], [9.304, 9.043, 23.792], [7.546, 7.777, 14.262], [2.24, 3.909, 14.065], [9.306, 10.489, 22.276], [5.765, 5.385, 20.217], [7.553, 6.646, 21.779], [3.225, 0.208, 14.397], [3.784, 2.729, 17.779], [5.576, 0.007, 17.109], [7.679, 1.973, 19.689], [5.813, 8.636, 14.494], [8.252, 8.171, 19.597], [7.11, 9.655, 17.724], [6.72, 9.179, 19.526], [2.979, 7.977, 16.984], [4.27, 0.967, 12.89], [0.991, 5.442, 13.69], [4.144, 5.413, 17.925], [5.912, 0.148, 20.166], [7.382, 4.299, 18.342], [3.029, 4.982, 15.516], [3.763, 6.496, 16.238], [2.799, 2.005, 15.073], [6.304, 1.846, 14.464], [9.544, 4.342, 17.523], [7.0, 5.606, 14.645], [8.952, 4.531, 15.328]]}, "structure_after_r2SCAN": {"cell_angstrom": [10.5, 10.5, 29.0], "elements": "O O Si Si Si Si O Si O O O Si O O O O O O O O Si Si Si Si O O O O O O O Si O O O O O O Si O Si O O O Si Si Si Si O O Si Si Si O O O Si O O O O O O Si Si Si O O O O O O Hf O O O Hf O Hf O O Hf Hf O Hf O O O O Hf O Hf Hf O O O O O O O O O O O O O O O O Hf O O Hf Hf O Hf O O O O Hf Hf Hf O Hf Hf Hf Hf O O O O O O Hf O O O O Hf Hf O O Hf O Ga Y Ga O O Ga O O O O O O O Ga O Y Y Y O", "tags": "01000011111001110101001001000010001001101101101111101111101100010011000011211122222122212221112211222121211111121222211212121221121122211211212111111111111111111111", "positions_angstrom": [[1.488, 1.186, 6.994], [3.97, 1.466, 10.18], [5.208, 3.607, 6.338], [2.001, 6.512, 8.559], [0.108, 1.765, 7.688], [2.524, 10.424, 6.768], [10.297, 2.541, 11.293], [9.414, 2.408, 14.444], [3.268, 3.001, 12.356], [4.935, 8.703, 12.778], [8.266, 1.945, 13.447], [10.142, 4.735, 7.988], [2.964, 9.984, 8.287], [9.477, 8.489, 10.46], [4.504, 9.506, 10.241], [4.788, 9.454, 15.257], [0.076, 7.246, 5.194], [9.384, 9.21, 12.991], [6.92, 10.474, 6.207], [7.163, 9.763, 14.38], [5.449, 0.636, 6.54], [6.545, 5.991, 6.48], [3.763, 6.253, 10.739], [3.738, 6.014, 6.203], [5.057, 3.62, 7.954], [5.927, 2.592, 11.875], [7.717, 6.801, 5.724], [5.443, 2.107, 5.861], [2.614, 6.814, 5.37], [1.752, 9.341, 5.836], [2.557, 7.063, 9.943], [5.653, 4.68, 9.018], [9.348, 0.839, 7.179], [1.266, 7.563, 7.563], [0.488, 2.253, 13.953], [9.539, 5.99, 7.168], [3.376, 6.123, 7.788], [5.126, 7.106, 10.833], [9.753, 4.043, 10.918], [9.103, 8.836, 6.309], [5.426, 8.636, 11.213], [0.393, 1.398, 9.214], [10.342, 3.314, 7.208], [8.729, 0.49, 10.423], [6.805, 4.003, 11.648], [9.23, 7.217, 6.124], [4.369, 2.019, 11.681], [8.488, 8.814, 14.261], [4.321, 4.962, 9.954], [9.35, 4.282, 9.35], [10.248, 1.056, 10.653], [4.172, 0.146, 9.166], [1.286, 5.99, 12.334], [6.725, 4.132, 10.041], [0.352, 5.18, 11.27], [0.815, 7.58, 12.224], [10.384, 8.848, 11.788], [7.96, 9.428, 8.404], [0.572, 10.326, 11.402], [6.958, 9.052, 10.904], [6.523, 4.466, 5.912], [3.907, 4.44, 5.775], [3.986, 0.092, 6.021], [8.247, 9.48, 10.009], [1.427, 7.761, 5.946], [8.323, 10.082, 6.977], [6.246, 5.021, 12.718], [2.926, 5.956, 12.086], [5.176, 6.732, 6.013], [1.083, 5.178, 8.599], [6.45, 5.825, 8.13], [5.37, 0.556, 8.16], [9.143, 7.88, 17.344], [0.997, 4.892, 17.661], [7.757, 3.38, 21.586], [1.228, 2.536, 16.596], [7.691, 5.538, 19.089], [8.431, 4.149, 11.849], [7.758, 7.161, 22.964], [0.762, 5.915, 21.383], [4.257, 3.386, 21.595], [6.008, 4.497, 21.869], [4.255, 7.164, 22.97], [9.58, 4.952, 19.632], [6.008, 9.753, 21.877], [0.757, 3.385, 21.595], [9.507, 0.615, 23.357], [9.803, 2.031, 18.741], [2.506, 0.62, 23.365], [4.257, 1.916, 22.988], [6.007, 0.617, 23.355], [2.555, 3.476, 17.728], [0.96, 0.738, 15.606], [2.313, 2.014, 19.231], [2.507, 8.312, 23.401], [2.507, 3.065, 23.408], [5.823, 1.928, 19.128], [5.452, 6.523, 15.15], [9.504, 3.061, 23.406], [0.76, 8.639, 21.585], [4.25, 0.667, 21.402], [6.132, 3.435, 15.302], [2.506, 5.87, 23.348], [8.516, 6.046, 17.072], [7.756, 0.663, 21.4], [6.413, 1.145, 16.495], [1.619, 9.666, 14.479], [4.227, 9.84, 17.85], [1.17, -0.227, 17.404], [5.812, 2.979, 17.233], [0.494, 7.668, 18.124], [4.245, 5.915, 21.384], [0.935, 6.012, 19.265], [0.759, 7.162, 22.97], [6.009, 8.308, 23.396], [2.507, 9.758, 21.882], [7.757, 8.635, 21.578], [2.729, 7.202, 19.341], [9.507, 1.362, 15.722], [4.256, 8.64, 21.585], [2.458, 8.638, 17.938], [0.757, 1.916, 22.989], [4.089, 0.897, 19.195], [9.508, 5.865, 23.337], [0.677, 0.686, 19.255], [9.507, 4.496, 21.869], [2.507, 4.502, 21.874], [4.331, 5.89, 19.322], [5.875, 6.982, 18.743], [6.01, 3.062, 23.407], [9.42, 8.743, 15.569], [2.447, -0.567, 19.726], [6.005, 5.868, 23.335], [0.759, 0.667, 21.402], [7.757, 1.914, 22.985], [2.568, 4.667, 19.67], [9.524, -0.421, 19.726], [9.506, 8.306, 23.395], [7.68, 7.39, 14.049], [2.213, 3.376, 14.018], [9.509, 9.752, 21.878], [5.958, 4.698, 19.827], [7.756, 5.909, 21.381], [3.419, -0.371, 13.973], [3.998, 2.089, 17.42], [5.749, -0.531, 16.769], [7.846, 1.109, 19.241], [5.894, 8.133, 14.297], [8.397, 7.505, 19.226], [7.289, 9.117, 17.406], [6.835, 8.47, 19.114], [3.103, 7.335, 16.637], [4.554, 0.776, 12.727], [1.2, 5.107, 13.673], [4.406, 4.767, 17.589], [6.092, -0.563, 19.801], [7.584, 3.721, 17.968], [3.078, 4.309, 15.544], [3.949, 5.88, 15.975], [2.862, 1.381, 14.758], [6.401, 1.441, 14.192], [9.722, 3.657, 17.218], [7.273, 5.196, 14.589], [9.116, 3.887, 15.059]]}, "run_times": ["melt and quench of 2 cells with the learned potential PET-MAD, 64 runs (164 atoms): 1,965 to 5,488 s each on 4 vCPUs (AMD EPYC, Intel Xeon).", "r²SCAN relaxation, 127 runs (164 atoms): 103 to 983 s each on 16 vCPUs (AMD EPYC, Intel Xeon).", "HSE06 single point, 4 runs (164 atoms): 441 to 606 s each on 16 vCPUs (AMD EPYC)."]}